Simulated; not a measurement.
{"what": "Modifying a surface, as before an etch: O replaced by S, on bare rutile TiO₂(110)", "coverage": "3 exchanges in the cell, which is 2.6 per nm², or 1/2 for each (1×1) cell of the unreconstructed face", "series": "The coverage changes, through 1, 2, 3, 4, 6 and 9 in the cell.", "method": "Plane-wave PAW DFT in our DFT code, with a smooth cutoff centred on 570 eV, a Γ-centred 2×2 mesh, a dipole correction, and Gaussian smearing of 0.02 eV, extrapolated to zero. Slabs and gases were relaxed in r²SCAN+rVV10. RPBE, rev-vdW-DF2 and HSE06 are single points on the r²SCAN+rVV10 structures and lattice, and of those only rev-vdW-DF2 has dispersion. The cell keeps the untreated lattice, so a modified layer can be strained. Energies have no zero-point, thermal or spin–orbit terms, and none is a barrier. Each slab's energy had a search for lower electronic states, spin-polarised ones included (a lighter one in HSE06). Each gas is the lowest of a few shapes, in each functional's own lowest spin, which needn't be the measured ground state.", "starting_surface": "Ti₃₆H₁₂O₇₈, over 114.8 Å². The slab was cut from the bulk crystal, with 3 trilayers, of which the lowest is held. Its back has split water, which stands in for the crystal below. Binding on this face swings with the number of layers. On the bare slab, split water is bound about 0.1 eV (8%) more strongly than the mean for six and seven layers, and NH₃ within 2% of it. The slab's highest filled level lies in its lower half, about 0.3 eV inside the upper half's gap.", "search": "Basin hopping with short anneals, on the learned potentials PET-MAD-XS and PET-MAD-S (1.6), which have no spin, tried 7,015 structures, with the added atoms on the surface, in its bonds and beneath it. The surface's own atoms could move, but none was added or lost beyond the exchange, which fixes only the net composition. A structure didn't count if a molecule had come off, if two like added atoms had bonded, if one lay among the held atoms, or if it stood over 6 Å above the starting top. DFT calculated 16 of them and relaxed 11, with PET-MAD-S choosing the optimiser's steps. The lowest in this cell needn't be the real surface's form, nor one that it can reach.", "known_errors": "This surface's values haven't been checked against measurements. On elemental metals, r²SCAN+rVV10 overbound 14 measured adatoms by a mean 12% of their bonds (0.41 eV), and RPBE erred by 5%. Against nine measured enthalpies of reactions among main-group gases, the bare electronic energies were off by a mean 2% (0.16 eV) in r²SCAN+rVV10, 8% in RPBE, 5% in rev-vdW-DF2 and 2% in HSE06. Against four of tungsten's fluorides, which also lack spin–orbit coupling, r²SCAN+rVV10 overbound by a mean 7% (0.9 eV). Removal energies haven't been checked against measurements, and aren't etch rates. They can jump by several eV between coverages, with how well the hole heals. Of about 1,600 whose remaining atoms another calculation also reached, a fifth were over 10% lower with the rest in its lowest known form. RPBE's removal energies can be far below the others'. In one test each on Si, TiN and HfO₂, relaxing the slabs in RPBE at its own volume raised them by 1, 5 and 19% (up to 0.65 eV), which closed under a fifth of that difference. A second search, twice as hard and from another seed, ended over 0.05 eV a cell above or below the first in 3 of 78 plain overlayers, and in 33 of 76 rebuilt layers. Those 33 differed by a median 3% of the mean reaction energy (0.04 eV), and four by over 10%. On the same structures and one k-point, VASP differed from our DFT code by a mean 0.7% in both 173 reaction energies (0.01 eV) and 100 removal energies (0.03 eV).", "lowest_structure_in_r²SCAN+rVV10": "The added atoms lie on the surface, and break none of its back bonds.", "reaction_energies_eV (negative is downhill)": [{"reaction": "O(surface) + H₂S(g) → S(surface) + H₂O(g)", "mean_from_the_starting_surface": {"r²SCAN+rVV10": 0.64, "RPBE": 0.84, "rev-vdW-DF2": 0.61, "HSE06": 0.68}, "methods_on_its_sign": "they agree", "mean_from_2_to_3_in_the_cell": {"r²SCAN+rVV10": 0.55, "RPBE": 0.73, "rev-vdW-DF2": 0.49, "HSE06": 0.62}}, {"reaction": "O(surface) + 1/2 S₂(g) → S(surface) + 1/2 O₂(g)", "mean_from_the_starting_surface": {"r²SCAN+rVV10": 2.31, "RPBE": 2.43, "rev-vdW-DF2": 2.27, "HSE06": 2.35}, "methods_on_its_sign": "they agree"}], "the_modified_layer": {"about": "All in r²SCAN+rVV10, as means over each group. For the surface's own atoms, two numbers are the values before and after the modification. Bonds are judged by distance. A back bond joins two of the starting surface's atoms, other than H and terminal groups, and counts as broken once it's 25% longer or another atom has gone into it. ICOHP (more negative for a stronger covalent bond, and not a bond energy) and the bond order ICOBI come from our DFT code's own, still provisional projection, and compare only between bonds of the same elements. Bader's charges are left out where their basins are in doubt. Löwdin's depend on the projection, and show only trends.", "added_atoms": [{"atoms": "3 S, bonded to 3 Ti", "height_over_those_Å": 1.45, "Bader_charge_e": -0.91, "Löwdin_charge_e": -0.41, "S–Ti": {"length_Å": 2.459, "range_Å": [2.36, 2.67], "ICOHP_eV": -3.09, "ICOBI": 0.66}}], "lowest_and_highest_added_atom_over_the_starting_top_Å": [-0.08, 0.33], "mean_distance_to_the_nearest_like_added_atom_Å": {"S": 3.22}, "the_surface's_atoms": [{"atoms": "3 Ti, bonded to 1 S of the added atoms", "rise_Å": -0.05, "Bader_charge_e": [2.34, 2.25], "change_of_Löwdin_charge_e": -0.1, "back_bonds_an_atom": {"before": 6.0, "kept": 5.0, "lost_in_the_exchange": 1.0}, "kept_back_bonds": {"to": "O", "length_Å": [1.997, 1.961], "ICOHP_eV": [-3.95, -4.25], "ICOBI": [0.579, 0.627]}}, {"atoms": "3 Ti, bonded to 2 S of the added atoms", "rise_Å": -0.01, "Bader_charge_e": [2.33, 2.18], "change_of_Löwdin_charge_e": -0.18, "back_bonds_an_atom": {"before": 5.3, "kept": 4.0, "lost_in_the_exchange": 1.3}, "kept_back_bonds": {"to": "O", "length_Å": [1.956, 1.962], "ICOHP_eV": [-4.27, -4.1], "ICOBI": [0.64, 0.608]}}], "broken_back_bonds_in_the_cell": 0}, "levels_eV": {"about": "The edges are the highest filled and lowest empty levels on the mesh, from the vacuum over the top face. The whole slab's are often states of its untreated back, so the upper half's take only levels with a third or more of their weight above about the starting slab's middle, and can jump by 1 eV or more as a level crosses that share. They are a thin slab's, which may be surface states, and aren't the bulk's ionisation energy or electron affinity.", "edges": {"r²SCAN+rVV10": {"before": {"whole_slab": [-7.53, -5.29], "upper_half": [-7.93, -5.29]}, "after": {"whole_slab": [-6.8, -5.52], "upper_half": [-6.8, -5.44]}}, "HSE06": {"before": {"whole_slab": [-8.27, -4.87], "upper_half": [-8.65, -4.87]}, "after": {"whole_slab": [-7.23, -5.12], "upper_half": [-7.23, -5.03]}}}, "rise_of_the_vacuum_level_over_the_held_atoms'_potential": {"r²SCAN+rVV10": 0.29, "RPBE": 0.3, "rev-vdW-DF2": 0.23, "HSE06": 0.3}}, "other_structures": {"others_that_r²SCAN+rVV10_relaxed_to_within_0.01_to_0.2_eV_a_cell": 2, "some_with_other_sites_or_bonds (which needn't be the next lowest)": [{"r²SCAN+rVV10_energy_above_this_one_eV_a_cell": 0.27, "added_atoms": "3 S bonded to 2 Ti. Broken bonds of the surface's own: 0."}, {"r²SCAN+rVV10_energy_above_this_one_eV_a_cell": 0.49, "added_atoms": "1 S bonded to 1 Ti; 1 S bonded to 2 Ti; 1 S bonded to 3 Ti. Broken bonds of the surface's own: 1."}]}, "structure": {"about": "Relaxed in r²SCAN+rVV10, in Cartesian Å, and without its 84 deepest atoms.", "cell": [[10.972, 0.0, 0.0], [3.312, 10.46, 0.0], [0.0, 0.0, 30.0]], "added": ["S 8.10 8.98 12.41", "S 5.67 7.20 12.41", "S 8.83 5.44 12.00"], "others": ["O 9.09 2.59 12.10", "O 11.47 4.33 12.10", "O 6.70 0.98 12.06", "O 2.75 6.12 12.06", "O 4.25 1.59 11.04", "O 2.90 8.64 11.04", "O 5.26 10.31 11.04", "Ti 10.29 3.43 11.03", "O 11.34 6.98 11.03", "O 6.60 3.51 11.03", "Ti 7.84 1.93 10.99", "Ti 12.47 5.32 10.98", "O 11.45 1.86 10.98", "Ti 5.59 0.16 10.93", "Ti 3.86 6.93 10.93", "O 9.10 0.17 10.88", "O 2.80 3.59 10.88", "Ti 9.32 7.41 10.80", "Ti 6.80 5.57 10.80", "Ti 6.37 8.80 10.68", "Ti 2.38 1.79 10.63", "Ti 10.94 0.02 10.63", "O 10.16 9.12 10.59", "O 4.91 5.28 10.59", "Ti 4.76 3.44 10.57", "Ti 11.96 8.71 10.57", "O 7.55 7.19 10.21", "O 11.33 4.43 9.56", "O 9.03 2.74 9.56", "O 7.57 9.73 9.53", "O 5.11 7.93 9.53", "O 2.70 6.19 9.50", "O 6.65 1.04 9.50", "O 9.62 6.99 8.86", "O 7.11 5.16 8.86", "O 3.34 10.45 8.84", "O 2.39 1.72 8.84", "O 12.03 8.65 8.78", "O 4.80 3.36 8.78"]}, "run_times": ["r²SCAN+rVV10 relaxation of the starting surface in our DFT code, with other functionals' single points (126 atoms): 2,396 s on 16 vCPUs (Intel Xeon).", "r²SCAN+rVV10 relaxations of a gas in our DFT code, with other functionals' single points, 4 runs (2 to 3 atoms): 143 to 800 s each on 8 vCPUs (AMD EPYC).", "relaxations with the treatment undone, on the learned potential PET-MAD-S (1.6): 301 s on 16 vCPUs (Intel Xeon Platinum 8259CL).", "HSE06 single points in our DFT code, from r²SCAN+rVV10's states (126 atoms): 1,237 s on 32 vCPUs (Intel Xeon).", "basin hopping on the learned potentials PET-MAD-XS and PET-MAD-S (1.6), 2 runs (126 atoms): 1,204 to 1,262 s each on 16 vCPUs (AMD EPYC, Intel Xeon).", "r²SCAN+rVV10 relaxations of a coverage's candidates in our DFT code, with other functionals' single points (126 atoms): 7,038 s on 16 vCPUs (Intel Xeon).", "HSE06 single points in our DFT code, from r²SCAN+rVV10's states (126 atoms): 57 s on one H100."]}